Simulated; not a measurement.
{"series": "recombinative desorption, as the site changes (reaction: H* + H* → H₂(g); crystal: Si₀.₂₅Ge₀.₇₅; face: (001)-2×1; cover of the other sites: none)", "what_changes": "the site", "about": "These values are gathered from the members' own records, and the series may have further members that aren't given here. A pair of members is compared in the methods that have both. The methods disagree on it if two put it in opposite orders, each by more than any stated margin, and it's otherwise too close to tell if one is within that margin. Signs are counted likewise. A percentage is null where the mean size is within the margin. Agreement between methods doesn't show that they're right.", "quantities": [{"quantity": "the barrier from the lowest earlier minimum on the surface to the saddle, in eV", "methods_and_checks": ["Plane-wave PAW DFT on slabs in the DFT code, with no zero-point terms. A learned potential proposed the structures, r²SCAN+rVV10 converged them, and any other method is a single point on those. This sort of step missed our check against measurements. Against 6 measured barriers to the desorption of H₂ from Si, Ge and diamond, and of HCl and HBr from Ge, with zero-point terms added and the lowest of our mechanisms for each, r²SCAN+rVV10 was off by 0.33 eV on average (15% of their mean size), and too high in 4. On the same structures the error was 0.34 eV (15%) in HSE06-D3(BJ), 0.43 eV (19%) in rev-vdW-DF2, 0.49 eV (21%) in RPBE. Of 8 differences over 0.3 eV between those cases, r²SCAN+rVV10 had the right sign in 8, and was off by 0.63 eV (39%) on average. Most of the references rest on desorption peaks with an assumed prefactor, and are uncertain by about 15%. The largest misses, on diamond, are each for one mechanism. RPBE has no dispersion term, so can put a state that dispersion binds, as it does a large adsorbed molecule, far too high. The methods' agreement is therefore also counted without it."], "members": [{"member": "at neighbouring atoms of two dimers in one row (Si–H and Si–H)", "r²SCAN+rVV10": 2.08, "HSE06-D3(BJ)": 2.02, "rev-vdW-DF2": 1.84, "RPBE": 1.87}, {"member": "at the two atoms of one dimer (Si–H and Si–H)", "r²SCAN+rVV10": 2.46, "HSE06-D3(BJ)": 2.42, "rev-vdW-DF2": 2.26, "RPBE": 2.27}], "agreement": {"margin": 0.03, "all methods but RPBE": {"on_each_member's_sign": {"agree": 2, "disagree": 0}, "on_each_pair's_order": {"agree": 1, "disagree": 0}}, "all methods": {"on_each_member's_sign": {"agree": 2, "disagree": 0}, "on_each_pair's_order": {"agree": 1, "disagree": 0}}, "HSE06-D3(BJ) against r²SCAN+rVV10": {"on_each_member's_sign": {"agree": 2, "disagree": 0}, "on_each_pair's_order": {"agree": 1, "disagree": 0}, "mean_difference": -0.05, "mean_absolute_difference_as_percent_of_the_mean_size": 2.2, "mean_absolute_difference_in_changes_between_members_as_percent_of_their_mean_size": 5.3}, "rev-vdW-DF2 against r²SCAN+rVV10": {"on_each_member's_sign": {"agree": 2, "disagree": 0}, "on_each_pair's_order": {"agree": 1, "disagree": 0}, "mean_difference": -0.22, "mean_absolute_difference_as_percent_of_the_mean_size": 9.7, "mean_absolute_difference_in_changes_between_members_as_percent_of_their_mean_size": 10.5}, "RPBE against r²SCAN+rVV10": {"on_each_member's_sign": {"agree": 2, "disagree": 0}, "on_each_pair's_order": {"agree": 1, "disagree": 0}, "mean_difference": -0.2, "mean_absolute_difference_as_percent_of_the_mean_size": 8.8, "mean_absolute_difference_in_changes_between_members_as_percent_of_their_mean_size": 5.3}}}, {"quantity": "the largest rise on the whole way from the reactants to the products, any desorption included, in eV", "methods_and_checks": ["Plane-wave PAW DFT on slabs in the DFT code, with no zero-point terms. A learned potential proposed the structures, r²SCAN+rVV10 converged them, and any other method is a single point on those. This sort of step missed our check against measurements. Against 6 measured barriers to the desorption of H₂ from Si, Ge and diamond, and of HCl and HBr from Ge, with zero-point terms added and the lowest of our mechanisms for each, r²SCAN+rVV10 was off by 0.33 eV on average (15% of their mean size), and too high in 4. On the same structures the error was 0.34 eV (15%) in HSE06-D3(BJ), 0.43 eV (19%) in rev-vdW-DF2, 0.49 eV (21%) in RPBE. Of 8 differences over 0.3 eV between those cases, r²SCAN+rVV10 had the right sign in 8, and was off by 0.63 eV (39%) on average. Most of the references rest on desorption peaks with an assumed prefactor, and are uncertain by about 15%. The largest misses, on diamond, are each for one mechanism. RPBE has no dispersion term, so can put a state that dispersion binds, as it does a large adsorbed molecule, far too high. The methods' agreement is therefore also counted without it."], "members": [{"member": "at neighbouring atoms of two dimers in one row (Si–H and Si–H)", "r²SCAN+rVV10": 2.08, "HSE06-D3(BJ)": 2.02, "rev-vdW-DF2": 1.84, "RPBE": 1.87}, {"member": "at the two atoms of one dimer (Si–H and Si–H)", "r²SCAN+rVV10": 2.46, "HSE06-D3(BJ)": 2.42, "rev-vdW-DF2": 2.26, "RPBE": 2.27}], "agreement": {"margin": 0.03, "all methods but RPBE": {"on_each_member's_sign": {"agree": 2, "disagree": 0}, "on_each_pair's_order": {"agree": 1, "disagree": 0}}, "all methods": {"on_each_member's_sign": {"agree": 2, "disagree": 0}, "on_each_pair's_order": {"agree": 1, "disagree": 0}}, "HSE06-D3(BJ) against r²SCAN+rVV10": {"on_each_member's_sign": {"agree": 2, "disagree": 0}, "on_each_pair's_order": {"agree": 1, "disagree": 0}, "mean_difference": -0.05, "mean_absolute_difference_as_percent_of_the_mean_size": 2.2, "mean_absolute_difference_in_changes_between_members_as_percent_of_their_mean_size": 5.3}, "rev-vdW-DF2 against r²SCAN+rVV10": {"on_each_member's_sign": {"agree": 2, "disagree": 0}, "on_each_pair's_order": {"agree": 1, "disagree": 0}, "mean_difference": -0.22, "mean_absolute_difference_as_percent_of_the_mean_size": 9.7, "mean_absolute_difference_in_changes_between_members_as_percent_of_their_mean_size": 10.5}, "RPBE against r²SCAN+rVV10": {"on_each_member's_sign": {"agree": 2, "disagree": 0}, "on_each_pair's_order": {"agree": 1, "disagree": 0}, "mean_difference": -0.2, "mean_absolute_difference_as_percent_of_the_mean_size": 8.8, "mean_absolute_difference_in_changes_between_members_as_percent_of_their_mean_size": 5.3}}}, {"quantity": "the reaction energy, in eV", "methods_and_checks": ["Plane-wave PAW DFT on slabs in the DFT code, with no zero-point terms. A learned potential proposed the structures, r²SCAN+rVV10 converged them, and any other method is a single point on those. This sort of step missed our check against measurements. Against 6 measured barriers to the desorption of H₂ from Si, Ge and diamond, and of HCl and HBr from Ge, with zero-point terms added and the lowest of our mechanisms for each, r²SCAN+rVV10 was off by 0.33 eV on average (15% of their mean size), and too high in 4. On the same structures the error was 0.34 eV (15%) in HSE06-D3(BJ), 0.43 eV (19%) in rev-vdW-DF2, 0.49 eV (21%) in RPBE. Of 8 differences over 0.3 eV between those cases, r²SCAN+rVV10 had the right sign in 8, and was off by 0.63 eV (39%) on average. Most of the references rest on desorption peaks with an assumed prefactor, and are uncertain by about 15%. The largest misses, on diamond, are each for one mechanism. RPBE has no dispersion term, so can put a state that dispersion binds, as it does a large adsorbed molecule, far too high. The methods' agreement is therefore also counted without it."], "members": [{"member": "at neighbouring atoms of two dimers in one row (Si–H and Si–H)", "r²SCAN+rVV10": 1.81, "HSE06-D3(BJ)": 1.72, "rev-vdW-DF2": 1.51, "RPBE": 1.36}, {"member": "at the two atoms of one dimer (Si–H and Si–H)", "r²SCAN+rVV10": 2.03, "HSE06-D3(BJ)": 1.97, "rev-vdW-DF2": 1.69, "RPBE": 1.56}], "agreement": {"margin": 0.03, "all methods but RPBE": {"on_each_member's_sign": {"agree": 2, "disagree": 0}, "on_each_pair's_order": {"agree": 1, "disagree": 0}}, "all methods": {"on_each_member's_sign": {"agree": 2, "disagree": 0}, "on_each_pair's_order": {"agree": 1, "disagree": 0}}, "HSE06-D3(BJ) against r²SCAN+rVV10": {"on_each_member's_sign": {"agree": 2, "disagree": 0}, "on_each_pair's_order": {"agree": 1, "disagree": 0}, "mean_difference": -0.075, "mean_absolute_difference_as_percent_of_the_mean_size": 3.9, "mean_absolute_difference_in_changes_between_members_as_percent_of_their_mean_size": 13.6}, "rev-vdW-DF2 against r²SCAN+rVV10": {"on_each_member's_sign": {"agree": 2, "disagree": 0}, "on_each_pair's_order": {"agree": 1, "disagree": 0}, "mean_difference": -0.32, "mean_absolute_difference_as_percent_of_the_mean_size": 16.7, "mean_absolute_difference_in_changes_between_members_as_percent_of_their_mean_size": 18.2}, "RPBE against r²SCAN+rVV10": {"on_each_member's_sign": {"agree": 2, "disagree": 0}, "on_each_pair's_order": {"agree": 1, "disagree": 0}, "mean_difference": -0.46, "mean_absolute_difference_as_percent_of_the_mean_size": 24.0, "mean_absolute_difference_in_changes_between_members_as_percent_of_their_mean_size": 9.1}}}]}